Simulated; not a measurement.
{"formula": "Cs2Pa3ReO12", "space_group": "R-3m", "property": "electric field gradients and quadrupole couplings", "method": {"name": "r²SCAN", "program": "dft", "known_error": "In our tests on 74 crystals, 83 quadrupole couplings of various elements lay typically 10% from the measured ones, and within 25% four times in five, though small ones can be far off."}, "notes": ["The gradients are for atoms at rest. Vzz is the tensor's principal value of largest size. A coupling is the size of eQVzz/h, for the isotope's tabulated quadrupole moment Q (Stone, IAEA, INDC(NDS)-0833, 2021). A site's number counts its element's sites in the structure's order. The gradients are calculated with harder PAW data than usual, which can change the gradients at elements other than Re by about a tenth.", "Spin–orbit coupling is left out, which can move the gradients at and beside Pa and Re. In our tests it moved some heavy elements' by next to nothing, and Bi's in Bi₂Se₃ by over half.", "The remaining notes are on the crystal's structure and ground state.", "Few compounds of Pa have been made, so a missing competing phase is likelier than usual.", "Where empty 5f levels set the gap, that in r²SCAN can be far narrower than a hybrid functional's, and we haven't tested it against measurement.", "With spin–orbit coupling a gap in r²SCAN is usually too narrow, so it needn't be nearer the real one than the gap without."], "structure": {"cell": {"a": 7.969, "c": 18.974}, "sites": [["Cs", "6c", 0, 0, 0.3781], ["Pa", "9d", 0.5, 0, 0.5], ["Re", "3a", 0, 0, 0], ["O", "18h", 0.1112, 0.8888, 0.944], ["O", "18h", 0.1276, 0.8724, 0.1931]], "relaxed_in": "r²SCAN", "starting_structure": "a calculated one from the Alexandria database"}, "values": {"sites": {"Cs": {"Vzz_1e21_V_per_m2": 0.89, "asymmetry": 0.0, "isotope": "133Cs", "quadrupole_coupling_size_MHz": 0.073, "highest_NQR_line_MHz": 0.016}, "Pa": {"Vzz_1e21_V_per_m2": 13.3, "asymmetry": 0.69}, "Re": {"Vzz_1e21_V_per_m2": 2.06, "asymmetry": 0.0, "Vzz_axis": "along c", "isotope": "187Re", "quadrupole_coupling_size_MHz": 96.7, "highest_NQR_line_MHz": 29.0}, "O1": {"Vzz_1e21_V_per_m2": 2.07, "asymmetry": 0.28, "isotope": "17O", "quadrupole_coupling_size_MHz": 1.28, "highest_NQR_line_MHz": 0.379}, "O2": {"Vzz_1e21_V_per_m2": 1.02, "asymmetry": 0.53, "isotope": "17O", "quadrupole_coupling_size_MHz": 0.632, "highest_NQR_line_MHz": 0.181}}}, "ground_state": {"method": "r²SCAN", "program": "dft", "energy_above_hull_meV_per_atom": 68, "magnetic_order": "none"}, "notes_on_the_results": {"notes": ["By Löwdin's projections, Re's d orbitals hold 4.44 electrons, and dxy + dx²−y² − (dxz + dyz)/2 − dz² is −0.01, with z along the axis of Vzz. These counts move charge from anions to cations, so they compare only between sites with like neighbours, and to about 0.03 electron. A positive imbalance makes Vzz more positive, but uneven p orbitals, which aren't counted, often outweigh it."]}, "run_times": {"this_property": ["r²SCAN single point with electric field gradients (18 atoms, 5×5×5 k-mesh, 800 eV cutoff): 4.6 min on 4 vCPUs (Intel Xeon).", "r²SCAN single point (18 atoms, 5×5×5 k-mesh): 70 s on 4 vCPUs (Intel Xeon).", "Together these used 23 vCPU-minutes."]}}